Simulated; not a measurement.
{"formula": "Sc7Ir2S2", "space_group": "Imm2", "property": "Mössbauer parameters", "of": {"nucleus": "193Ir"}, "method": {"name": "r²SCAN", "program": "dft", "known_error": "These runs use's own PAW data, which differ from the ground state's."}, "notes": ["Spin–orbit coupling is left out, which can move the gradients at and beside Ir. In our tests it moved some heavy elements' by next to nothing, and Bi's in Bi₂Se₃ by over half.", "Where the asymmetry is near 1, the signs and Vzz's axis say little."], "structure": {"cell": {"a": 3.656, "b": 13.747, "c": 8.47}, "sites": [["Sc", "2a", 0, 0, 0], ["Sc", "4d", 0, 0.1199, 0.4088], ["Sc", "4d", 0, 0.3191, 0.6302], ["Sc", "4d", 0, 0.3653, 0.2502], ["Ir", "4d", 0, 0.2368, 0.9317], ["S", "2a", 0, 0, 0.655], ["S", "2b", 0, 0.5, 0.7517]], "relaxed_in": "r²SCAN", "starting_structure": "a calculated one, made by putting other elements into a structure from the Materials Project or the Crystallography Open Database and relaxing it with the learned potential PET-OMat"}, "values": {"sites": {"Ir": {"isomer_shift_mm_per_s": 2.69, "quadrupole_splitting_mm_per_s": -6.43, "Vzz_1e21_V_per_m2": -37.8, "asymmetry": 0.81, "Vzz_axis": "at 87° to its shortest bond (to Sc)"}}}, "ground_state": {"method": "r²SCAN", "program": "dft", "energy_above_hull_meV_per_atom": 34, "magnetic_order": "none"}, "notes_on_the_results": {"notes": ["The parameters are for atoms at rest. Velocities are for the γ ray of 73 keV. The splitting has the sign of eQVzz, for the ground level's tabulated quadrupole moment Q of +751 mb (Stone, IAEA, INDC(NDS)-0833, 2021).", "By Löwdin's projections in the DFT code, Ir's d orbitals hold 8.13 electrons, and dxy + dx²−y² − (dxz + dyz)/2 − dz² is +0.02, with z along the axis of Vzz. These counts move charge from anions to cations, so they compare only between sites with like neighbours, and to about 0.03 electron. A positive imbalance makes Vzz more positive, but uneven p orbitals, which aren't counted, often outweigh it.", "The isomer shift is against Ir metal, from the density at the nucleus by a straight line that is fitted to the measured shifts of 7 sites. So few sites make the known error itself unsure, and five of them are complex ions, which we calculated in salts of our own choice."]}, "run_times": {"this_property": ["r²SCAN single point with electric field gradients (11 atoms, 864 k-points): 1.7 min on 4 vCPUs (Intel Xeon).", "r²SCAN single point with electric field gradients on a coarser k-mesh as a check (11 atoms, 432 k-points): 63 s on 4 vCPUs (Intel Xeon).", "r²SCAN single point (11 atoms, 432 k-points): 80 s on 4 vCPUs (AMD EPYC).", "Together these used 16 vCPU-minutes."]}}